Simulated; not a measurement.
{"formula": "Na2Te", "space_group": "Fm-3m", "property": "dielectric response", "method": {"name": "r²SCAN perturbation theory for the field, and r²SCAN+rVV10 finite displacements for the vibrations, at 0 K", "program": "dft", "known_error": "In our tests against measurements, in r²SCAN, electronic permittivities of main-group and closed-shell compounds were typically 4% too high (65 crystals), and static ones under 20 were 4% off (85, mostly measured at room temperature)."}, "notes": ["The indices and the reflectance, at normal incidence, hold well below the gap and above the vibrations, and the polarisability is by Clausius and Mossotti's relation.", "The listed frequencies are harmonic, at Γ and transverse, with each degenerate set given once. Stability away from Γ wasn't calculated.", "The values leave out spin–orbit coupling.", "The remaining notes are on the crystal's structure and ground state.", "The gap in r²SCAN+rVV10 is typically 20 to 30% too narrow, by our tests.", "With spin–orbit coupling a gap in r²SCAN+rVV10 is usually too narrow, so it needn't be nearer the real one than the gap without."], "caution": "The crystal's structure or ground state is in some doubt; see the notes after the results.", "values": {"static_permittivity": 6.7, "electronic_permittivity": 3.89, "ionic_permittivity": 2.82, "refractive_index": 1.97, "principal_refractive_indices": [1.972, 1.972, 1.972], "birefringence": 0.0, "reflectance_below_the_gap": 0.107, "electronic_polarisability_Å3_per_formula_unit": 11.1, "static_permittivity_tensor": [[6.7, 0, 0], [0, 6.7, 0], [0, 0, 6.7]], "electronic_permittivity_tensor": [[3.89, 0, 0], [0, 3.89, 0], [0, 0, 3.89]], "born_charges_e": [{"site": "Na", "mean": 0.98}, {"site": "Te", "mean": -1.96}], "infrared_active_frequencies_cm-1": [145], "permittivity_that_each_adds": [2.82], "other_optical_frequencies_cm-1": [162], "highest_polar_longitudinal_frequency_cm-1": 190}, "structure": {"cell": {"a": 7.24}, "sites": [["Na", "8c", 0.25, 0.25, 0.25], ["Te", "4a", 0, 0, 0]], "relaxed_in": "r²SCAN+rVV10", "starting_structure": "a measured one from the Crystallography Open Database"}, "ground_state": {"method": "r²SCAN+rVV10", "program": "dft", "energy_above_hull_meV_per_atom": 0, "magnetic_order": "none"}, "notes_on_the_results": {"notes": ["The ions' part of the static permittivity comes from the vibration at 145 cm⁻¹, whose kinetic energy is 74% Na and 26% Te.", "The lowest optical vibration's kinetic energy is 74% Na and 26% Te, and the highest one's 100% Na.", "The structure's symmetry forbids piezoelectricity.", "The remaining notes are on the crystal's structure and ground state.", "Learned potentials relaxed some other structures of this formula and put them higher, and DFT didn't calculate them, so one may still be lower."]}, "run_times": {"this_property": ["r²SCAN+rVV10 finite-difference Γ-point phonons with their ground state (3 atoms, 6×6×6 k-mesh): 14 s on 4 vCPUs (AMD EPYC).", "r²SCAN DFPT permittivity and Born charges with their ground state (3 atoms, 6×6×6 k-mesh, further k-points of its own for the field's response): 15 s on 4 vCPUs (AMD EPYC).", "Together these used 1.9 vCPU-minutes."]}}